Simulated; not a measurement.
{"formula": "TiSi", "space_group": "Cmcm", "property": "orbital make-up of the electronic states", "method": {"name": "r²SCAN, with Löwdin's projections of the states", "program": "our DFT code", "known_error": "In our tests on 61 crystals, our DFT code and VASP agreed within 0.05 eV on a centre and 1 point on a share nine times in ten, but another choice of orbitals often changes a share by 10 to 60% of itself, and typically moves a centre by 0.1 eV, or by 0.3 for an early metal's d and 0.7 for a metal's p."}, "notes": ["Our DFT code projects the states on free atoms' orbitals, made orthogonal by Löwdin's method, and our own script averages over energy, so counts and shares are approximate.", "A shell's centre is the mean energy of the middle 80% of its filled states, over all its element's atoms, and its marks are the means around their 10% and 90% points. Its count includes its share of the bonds, so a formally empty shell has one too.", "Energies are from the Fermi level, and states are counted down to −17 eV. A shell may have gaps between its marks, so its centre is a mean and needn't be a level. Weight in a distant band can pull a mark far out, and the centre too.", "Densities of states are of both spins, and are converged to about 5%, except beside narrow peaks and in dips. Those at the Fermi level are averaged over about 0.1 eV, so beside a steep edge they take in its tail.", "The rest of the states lies in shells that aren't named, such as most elements' outer s, or in no orbital, as between the atoms. Most metals' empty p shells aren't projected on, so their neighbours' counts and shares take in part of that weight."], "values": {"filled_shells": {"Ti 3d": {"electrons_per_atom": 3.1, "centre_eV": -2.06, "lower_mark_eV": -5.5, "upper_mark_eV": -0.5}, "Si 3p": {"electrons_per_atom": 3.0, "centre_eV": -4.08, "lower_mark_eV": -8.2, "upper_mark_eV": -1.9}}, "states_at_the_fermi_level_per_eV_per_atom": 0.31, "mean_states_per_eV_per_atom_in_ranges_from_the_fermi_level": {"−1.5 to 0 eV": 0.52, "−0.3 to 0 eV": 0.31, "0 to 0.3 eV": 0.46, "0 to 1.5 eV": 0.69}, "shares_at_the_fermi_level_percent": {"Ti 3d": 86, "Si 3p": 8, "the rest": 6}, "states_at_the_fermi_level_per_eV_per_atom_of_its_element": {"Ti 3d": 0.53, "Si 3p": 0.047}}, "structure": {"cell": {"a": 3.509, "b": 9.358, "c": 3.593}, "sites": [["Ti", "4c", 0, 0.144, 0.25], ["Si", "4c", 0, 0.4171, 0.25]], "relaxed_in": "r²SCAN", "starting_structure": "a calculated one from the Alexandria database"}, "ground_state": {"method": "r²SCAN", "program": "our DFT code", "energy_above_hull_meV_per_atom": 0, "magnetic_order": "none"}, "notes_on_the_results": {"notes": ["Within 1.5 eV of the Fermi level the density of states, per eV and atom and averaged over about 0.1 eV, is highest (1.03) at the upper end of that range. Within 1.5 eV of the Fermi level it is lowest (0.28) at −0.10 eV."]}, "run_times": {"this_property": ["Our DFT code, r²SCAN single point with density of states (4 atoms, 1,210 k-points, 7,200-point k-mesh for the density of states): 5 s on 16 vCPUs (AMD EPYC)."]}}